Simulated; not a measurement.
{"fragment": "AlH(N(CH3)2)2", "formula": "AlC4H13N2", "face": "NiAl(110)", "about": "Part of a network of reactions for the thermal atomic layer deposition of NiAl on itself. The slab was cut from the crystal at rev-vdW-DF2's lattice (a = 2.881 Å), and is 6.2 Å thick, with its lowest 50% of atoms held and Al and Ni outermost. In rev-vdW-DF2 it had the lowest surface energy of 8 endings of 5 low-index faces that aren't polar, each in its smallest cell, at chemical potentials midway between those of the film's equilibria with its two neighbouring solids. In rev-vdW-DF2's tests of this slab with Cl, CO and an adatom, a finer k-mesh than the energies' moved an energy of adsorption by up to 0.02 eV (1.2%), a wider cell (where the site was the same) by 0.01 eV (1.1%), and more held layers by 0.04 eV (2.9%), where the percentages are of those energies' mean size.", "method": "Plane-wave PAW DFT. rev-vdW-DF2 made the structures and vibrations, from starts that learned potentials proposed, and r²SCAN+rVV10, optB88-vdW and RPBE are single points on those structures. optB88-vdW is close kin to rev-vdW-DF2, so their agreement shows little, and RPBE has no dispersion, so it binds large fragments too weakly. A star marks what is adsorbed. Each fragment is alone in its cell on a clean face, where a film that grows is crowded and rough. Energies are electronic, with no zero-point energy unless they say so. The slab is Al32Ni32, with its lowest 32 atoms held, in a cell of 0.94 nm² by 25 Å, with a dipole correction. Its k-mesh is 2×2 shifted for structures and 3×3 for energies, which are extrapolated from a Gaussian smearing of 0.2 eV. Each energy had a search for lower electronic states. rev-vdW-DF2's also tested for a magnet, and the other methods have spin only where it found one. Free molecules and solids were relaxed in rev-vdW-DF2 too, in cells and meshes of their own, and each method has one cutoff for them and the slab. Atoms count as bonded within 1.22 times the sum of their covalent radii plus 0.1 Å, and hollows of different stacking aren't told apart. Wavenumbers are with the slab held still, so by the reduced mass the stretch of a bond to one of its atoms is too low, by up to about half where that atom is much the lighter.", "search": "The learned potential PET-MAD relaxed 112 starts, which were made by docking it at random sites. It then tried 96 changes to the lowest. Another learned potential relaxed 144 more starts. DFT relaxed 5 of the proposed structures.", "known_errors": ["Against 9 binding energies of H, O and small molecules on Ru, Rh and Ir, derived from measurements, the mean absolute error was 0.33 eV (29% of the mean size) in rev-vdW-DF2, 0.49 (43%) in r²SCAN+rVV10, 0.33 (29%) in optB88-vdW and 0.29 (25%) in RPBE. In rev-vdW-DF2, all of them were too strong. RPBE's error is mostly that of NH₃ and two alkanes, which it binds too weakly or not at all. In rev-vdW-DF2, 7 differences between them of over 0.2 eV (0.61 on average) were 25% off, and 100% had the right sign. So rev-vdW-DF2 missed our pass mark (0.2 eV and 25%, with differences under 50% off and 85% right in sign). Trends between faces are barely tested. No measured case had a halogen, a precursor or a large ligand, or was on Mo or a compound.", "In all 26 whole reactions that were checked against tabulated enthalpies (of metal halides, carbonyls and RuO₄), all four methods put the way from the gaseous precursor to the film too far uphill, by a mean 1.6 to 1.9 eV a molecule (47% to 57% of the mean size). Their spread doesn't show this error, and how it's shared among the steps is unknown.", "A random 75 early fragments were searched again, about three times as hard and from another seed. In rev-vdW-DF2 that found a state over 0.1 eV lower (3% of a mean formation energy) in 6 of them, by at most 0.8 eV. The larger ones among them had had about 50 to 65 starts on PET-MAD, where later ones have 112."], "first_starts_that_became_something_else_on_PET-MAD": {"Al(N(CH3)2)2* + H*": 12}, "adsorption_energy_eV": {"reaction": "AlH(N(CH3)2)2(g) → AlH(N(CH3)2)2*", "rev-vdW-DF2": -2.67, "r²SCAN+rVV10": -3.06, "optB88-vdW": -2.65, "RPBE": -1.17, "range": "1.89 eV, 79% of their mean size (0.41 eV without RPBE)", "signs": "agree"}, "formation_energy_eV": {"reaction": "Al(solid) + 4 CH4(g) + 2 NH3(g) → AlH(N(CH3)2)2* + 4.5 H2(g)", "rev-vdW-DF2": 0.98, "r²SCAN+rVV10": 1.16, "optB88-vdW": 0.73, "RPBE": 3.38, "range": "2.65 eV, 170% of their mean size (0.43 eV without RPBE)", "signs": "agree"}, "desorption": {"about": "Whole, by detailed balance with an ideal gas, assuming that every collision sticks with no barrier, on 15 sites a nm². It may react sooner. The adsorbate's atoms vibrate harmonically on a rigid slab, with imaginary modes and those under 50 cm⁻¹ raised to that, which understates the entropy of what is loosely bound.", "°C": [200, 300, 400], "rev-vdW-DF2_zero_point_change_on_adsorbing_eV": 0.06, "free_energy_of_adsorption_at_10_Pa_eV": {"rev-vdW-DF2": [-1.12, -0.81, -0.5], "r²SCAN+rVV10": [-1.51, -1.2, -0.89], "optB88-vdW": [-1.1, -0.78, -0.48], "RPBE": [0.38, 0.69, 1.0]}, "log10_rate_constant_per_s": {"rev-vdW-DF2": [-8.1, -3.3, 0.0], "r²SCAN+rVV10": [-12.2, -6.7, -2.9], "optB88-vdW": [-7.8, -3.1, 0.2], "RPBE": [7.9, 9.9, 11.3], "range": [20.1, 16.6, 14.2], "range_without_RPBE": [4.4, 3.6, 3.1]}}, "in_rev-vdW-DF2": {"bonded": "Al to 2 Al and 2 Ni; N to 1 Al (×2); H to 1 Ni", "bonds_to_the_slab_Å": {"Al1–Ni(s)": [2.38, 2.41], "Al1–Al(s)": [2.67, 2.67], "N6–Al(s)": [2.23], "N15–Al(s)": [2.23], "H20–Ni(s)": [1.56]}, "own_bonds_Å": {"Al1–N6": 1.9, "C2–N6": 1.48, "N6–C7": 1.47, "Al1–N15": 1.9, "C11–N15": 1.47, "N15–C16": 1.48, "Al1–H20": 1.82}, "bader_charge_e": -0.07, "bader_charges_e": {"Al1": 2.14, "C2": 0.3, "N6": -1.47, "C7": 0.3, "C11": 0.3, "N15": -1.47, "C16": 0.3}, "work_function_eV": {"clean": 4.89, "with_it": 3.5}, "d_band_centre_of_the_bonded_atoms_when_clean_eV": -1.53, "largest_move_of_a_slab_atom_Å": 0.27, "wavenumbers_cm-1": "81 86 97 117 122 150 164 193 201 234 248 253 266 268 313 338 375 394 408 512 538 596 905 907 997 1020 1022 1076 1076 1100 1102 1130 1131 1208 1212 1379 1380 1404 1407 1417 1417 1432 1433 1434 1436 1447 1449 1597 2884 2885 2887 2889 2938 2939 2942 2943 2974 2976 2997 2999", "poses_and_their_eV_above_it_on_the_structures_mesh": [["Al to 2 Al and 2 Ni; N to 1 Al (×2); H to 1 Ni", 0.0], ["Al to 2 Al and 1 Ni; N to 1 Al (×2)", 0.17]], "structure_Å": "Al1 0.00 0.00 1.77; C2 -2.59 0.37 3.12; H3 -2.38 0.27 4.20; H4 -3.51 0.97 3.00; H5 -2.78 -0.63 2.70; N6 -1.46 1.03 2.42; C7 -1.21 2.33 3.06; H8 -2.07 3.01 2.92; H9 -0.33 2.81 2.62; H10 -1.03 2.20 4.14; C11 2.60 -0.37 3.06; H12 3.53 -0.95 2.92; H13 2.76 0.63 2.62; H14 2.42 -0.24 4.14; N15 1.45 -1.04 2.42; C16 1.22 -2.32 3.11; H17 2.09 -2.99 2.99; H18 1.05 -2.15 4.19; H19 0.34 -2.83 2.70; H20 -1.03 -1.47 1.45; Al(s) 1.75 -1.29 0.23; Al(s) -1.80 1.22 0.23; Ni(s) -0.89 -1.26 -0.08; Ni(s) 0.77 1.09 -0.19"}, "run_times": ["a search for a fragment's poses with the learned potential PET-MAD (84 atoms): 627 s on 16 vCPUs (AMD EPYC).", "relaxations with a learned potential, and not DFT (84 atoms): 12 s on one shared H100.", "rev-vdW-DF2 relaxation of a slab, 6 runs (64 to 84 atoms): 23 to 114 s each on 16 vCPUs (AMD EPYC).", "rev-vdW-DF2 single point on a slab, with a search for lower electronic states, 3 runs (64 to 84 atoms): 12 to 249 s each on 16 vCPUs (AMD EPYC).", "r²SCAN+rVV10 single point on a slab, with a search for lower electronic states, 2 runs (64 to 84 atoms): 68 to 163 s each on 16 vCPUs (AMD EPYC).", "optB88-vdW single point on a slab, with a search for lower electronic states, 2 runs (64 to 84 atoms): 25 to 68 s each on 16 vCPUs (AMD EPYC).", "RPBE single point on a slab, with a search for lower electronic states, 2 runs (64 to 84 atoms): 17 to 38 s each on 16 vCPUs (AMD EPYC).", "rev-vdW-DF2 force constants of an adsorbate by finite differences in the DFT code, 4 runs (84 atoms): 418 to 530 s each on 16 vCPUs (AMD EPYC)."]}